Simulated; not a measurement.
{"formula": "SrBiO2Br", "space_group": "Cmcm", "property": "dielectric response", "method": {"name": "r²SCAN perturbation theory, at 0 K", "program": "dft", "known_error": "In our tests of r²SCAN on salts of Pb or Bi, without spin–orbit coupling, the static permittivity was typically 17% from the measured one and up to 68% (12 crystals), and no electronic permittivity under 10 was compared with a measurement."}, "notes": ["The indices and the reflectance, at normal incidence, hold well below the gap and above the vibrations, and the polarisability is by Clausius and Mossotti's relation. A single permittivity is a mean over directions, and the single index and the reflectance follow from the mean electronic permittivity. The principal indices are listed lowest first, and the birefringence is their spread.", "Tensors have x along a and y in the plane of a and b, and a Born tensor is that of the atom at its site's listed position, with a row for each direction of the field.", "The listed frequencies are harmonic, at Γ and transverse, with each degenerate set given once. Stability away from Γ wasn't calculated.", "The remaining notes are on the crystal's structure and ground state.", "With spin–orbit coupling a gap in r²SCAN is usually too narrow, so it needn't be nearer the real one than the gap without."], "structure": {"cell": {"a": 5.8, "b": 12.925, "c": 5.674}, "sites": [["Sr", "4c", 0, 0.1029, 0.25], ["Bi", "4c", 0, 0.4217, 0.25], ["O", "8e", 0.268, 0, 0], ["Br", "4c", 0, 0.7555, 0.25]], "relaxed_in": "r²SCAN", "starting_structure": "a measured one from the Crystallography Open Database"}, "values": {"static_permittivity": 12.9, "electronic_permittivity": 4.09, "ionic_permittivity": 8.85, "refractive_index": 2.02, "principal_refractive_indices": [1.954, 1.997, 2.11], "birefringence": 0.156, "reflectance_below_the_gap": 0.114, "electronic_polarisability_Å3_per_formula_unit": 12.9, "static_permittivity_tensor": [[13.1, 0, 0], [0, 9.12, 0], [0, 0, 16.6]], "electronic_permittivity_tensor": [[3.99, 0, 0], [0, 3.82, 0], [0, 0, 4.45]], "born_charges_e": [{"site": "Sr", "mean": 2.68, "tensor": [[3.13, 0, 0], [0, 2.41, 0], [0, 0, 2.5]]}, {"site": "Bi", "mean": 3.54, "tensor": [[3.02, 0, 0], [0, 2.64, 0], [0, 0, 4.96]]}, {"site": "O", "mean": -2.37, "tensor": [[-2.34, 0, 0], [0, -1.81, 0.38], [0, 1.04, -2.97]]}, {"site": "Br", "mean": -1.47, "tensor": [[-1.48, 0, 0], [0, -1.42, 0], [0, 0, -1.51]]}], "infrared_active_frequencies_cm-1": [63, 72, 83, 102, 126, 169, 256, 310, 374, 406, 558], "permittivity_that_each_adds": [1.75, 1.71, 1.17, 0.08, 0.22, 0.49, 0.03, 2.22, 0.8, 0.28, 0.09], "other_optical_frequencies_cm-1": [76, 83, 86, 92, 120, 120, 126, 174, 184, 215, 273, 333, 403, 449, 483, 540], "highest_polar_longitudinal_frequency_cm-1": 583}, "ground_state": {"method": "r²SCAN", "program": "dft", "energy_above_hull_meV_per_atom": 0, "magnetic_order": "none"}, "notes_on_the_results": {"notes": ["Of the 8.85 that the ions add to the mean permittivity, 2.22 comes from the vibration at 310 cm⁻¹ (kinetic energy 93% O), 1.75 from that at 63 cm⁻¹ (80% Br and 11% Bi) and 1.71 from that at 72 cm⁻¹ (77% Br and 22% Bi). The polar vibrations' mean frequency, weighted by what each adds and taken over inverse squares, is 93 cm⁻¹.", "The lowest optical vibration's kinetic energy is 80% Br and 11% Bi, and the highest one's 97% O.", "The structure's symmetry forbids piezoelectricity.", "The remaining notes are on the crystal's structure and ground state.", "Without spin–orbit coupling, a wide gap in r²SCAN of an oxide of Bi is typically within about 10% of the measured edge of absorption."]}, "run_times": {"this_property": ["r²SCAN DFPT Γ-point phonons, permittivity and Born charges with their ground state (10 atoms, 48 k-points, further k-points of its own for the field's response): 22 s on 16 vCPUs (AMD EPYC)."]}}